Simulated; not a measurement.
{"formula": "Sc0.25La0.75Pd3", "space_group": "Pm-3m", "property": "random alloy", "of": {"alloy": "Sc1-xLaxPd3", "x": 0.75}, "method": {"name": "r²SCAN on a special quasirandom cell of 64 atoms, at 0 K and without the entropy of mixing", "program": "The DFT code, and icet 4.0 for the arrangement", "known_error": "We have no test on such alloys, and in our tests on eight alloys of two metals, the mixing energy missed the measured or fitted one by 17 meV per atom on average, and by 48 in Cu–Au."}, "notes": ["Neither end member was found to have moments, and the cell was calculated without spin.", "The cell holds only 4 Sc atoms, so it is a rough stand-in for a random alloy.", "The distances are means over each shared site's 12 nearest atoms.", "The formation energy is relative to double hcp La, hcp Sc (ferromagnetic in r²SCAN, unlike the real metal; the moments lower that metal by about 40 meV per Sc atom) and fcc Pd (ferromagnetic in r²SCAN, unlike the real metal; the moments lower that metal by about 10 meV per Pd atom)."], "structure": {"cell": {"a": 4.146}, "sites": [[{"Sc": 0.25, "La": 0.75}, "1a", 0, 0, 0], ["Pd", "3c", 0, 0.5, 0.5]], "relaxed_in": "r²SCAN", "starting_structure": "one between the relaxed ScPd3 and LaPd3, both begun in the structure of ScPd3, which is a measured one from the Crystallography Open Database"}, "values": {"mixing_energy_meV_per_atom": 7.9, "interaction_parameter_eV_per_shared_site": 0.169, "formation_energy_eV_per_atom": -0.824, "density_g_per_cm3": 10.13, "volume_Å3_per_atom": 17.82, "volume_above_vegards_law_percent": 0.1, "mean_nearest_neighbour_distances_Å": {"Sc–Pd": 2.86, "La–Pd": 2.96}}, "ground_state": {"method": "r²SCAN", "program": "dft", "energy_above_hull_meV_per_atom": 8}, "notes_on_the_results": {"notes": ["The mixing energy takes the end members on the cell's own k-points, and would be 9.8 meV per atom with them on their usual meshes. In our tests on small cells of metals, the k-points left errors of up to 4 meV per atom in the mixing energy.", "The structure is the supercell's average, in ScPd3's symmetry, and the atoms lie up to 0.13 Å from its sites. A learned potential took the relaxation's first steps, and DFT finished it.", "Another structure of this formula, one from Alexandria in space group P4/mmm, is level with the crystal, and has nearly the same volume."]}, "run_times": {"this_property": ["r²SCAN single point, 4 runs (4 atoms): from 5 s (128 k-points, spin-polarised) to 9 s (500 k-points, spin-polarised, light settings) on 4 vCPUs (AMD EPYC), summing to 24 s.", "r²SCAN relaxation, 2 runs (4 atoms): 7 s (686 k-points, 4 steps) and 13 s (3,456 k-points, 5 steps) on 4 vCPUs (AMD EPYC).", "r²SCAN single point with band energies (4 atoms, 686 k-points, bands at 140 k-points): 8 s on 4 vCPUs (AMD EPYC).", "The learned potential PET-MAD, first guess at the structure, which DFT may not use (4 atoms): 17 s on 4 vCPUs (AMD EPYC).", "r²SCAN single point, 6 runs (4 atoms): from 5 s (500 k-points, light settings) to 8 s (12×12×12 k-mesh) on 4 vCPUs (AMD EPYC), summing to 40 s.", "r²SCAN single point (64 atoms, 108 k-points): 6.7 min on 16 vCPUs (AMD EPYC).", "r²SCAN relaxation, 2 runs (4 atoms, 4 steps): 7 s (500 k-points) and 16 s (2,916 k-points) on 4 vCPUs (AMD EPYC).", "r²SCAN relaxation (64 atoms, 60 k-points, 4 steps): 7.0 min on 16 vCPUs (AMD EPYC).", "r²SCAN single point with band energies (4 atoms, 686 k-points, bands at 118 k-points): 10 s on 4 vCPUs (AMD EPYC).", "The learned potential PET-MAD, relaxations of the shaken end members, with the choice of their supercell (64 atoms): 34 s on 4 vCPUs (AMD EPYC).", "icet and the learned potential PET-MAD, search for a special quasirandom structure, and its relaxation to start DFT from (64 atoms): 30 s on 4 vCPUs (AMD EPYC).", "Together these used 3.9 vCPU-hours.", "Its runs, timed or not, include those on its pure end members."]}}